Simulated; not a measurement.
{"formula": "NaC2O3N2H3", "space_group": "P2_1/m", "property": "band gap under pressure", "method": {"name": "r²SCAN, from cells of slightly less and more volume with the shape and atoms relaxed, at 0 K", "program": "dft", "known_error": "In our tests of r²SCAN on nine mostly stiff crystals without moments, the gap's dE/d ln V was on average 1.0 eV from the measured one and its dE/dP 7 meV per GPa, though a soft crystal's error per GPa can be many times that."}, "notes": ["The remaining notes are on the crystal's structure and ground state.", "The gap in r²SCAN is typically 20 to 30% too narrow, by our tests."], "values": {"gap_slope_with_pressure_meV_per_GPa": -43.2, "gap_slope_with_log_volume_eV": 1.05, "least_direct_gap_slope_with_log_volume_eV": 1.05, "hydrostatic_bulk_modulus_GPa": 24.3}, "structure": {"cell": {"a": 4.983, "b": 6.316, "c": 7.29, "beta": 107.07}, "sites": [["Na", "2a", 0, 0, 0], ["C", "2e", 0.2262, 0.25, 0.44], ["C", "2e", 0.4515, 0.25, 0.6116], ["O", "2e", 0.1673, 0.25, 0.809], ["O", "2e", 0.5348, 0.25, 0.2719], ["O", "2e", 0.6276, 0.25, 0.935], ["N", "2e", 0.2541, 0.25, 0.2685], ["N", "2e", 0.4093, 0.25, 0.7826], ["H", "2e", 0.011, 0.25, 0.4447], ["H", "2e", 0.5339, 0.25, 0.1355], ["H", "2e", 0.6684, 0.25, 0.6138]], "relaxed_in": "r²SCAN", "starting_structure": "a measured one from the Crystallography Open Database"}, "ground_state": {"method": "r²SCAN", "program": "dft", "energy_above_hull_meV_per_atom": 579, "band_gap_eV": 2.32, "magnetic_order": "none"}, "notes_on_the_results": {"notes": ["With 2% less and more volume (steps of 0.02 in ln V), and the shape and atoms relaxed, the pressure changes by +0.52 and −0.45 GPa, which is a bulk modulus of 24.3 GPa. Each 1% of volume changes a by 0.29%, b by 0.65% and c by 0.04%, and the angles too.", "The r²SCAN gap changes by −22 meV when squeezed and by +20 meV when stretched, so dE/d ln V is 1.05 eV and dE/dP is −43.2 meV per GPa.", "The gap stays direct, so the least direct gap has nearly the same slope."]}, "run_times": {"this_property": ["r²SCAN relaxation in a fixed cell, 7 runs (22 atoms, 180 k-points): from 10 s (2 steps) to 23 s (8 steps) on 16 vCPUs (AMD EPYC), summing to 1.9 min.", "r²SCAN single point with band energies, 3 runs (22 atoms, 48 k-points): from 6 s to 7 s (both of those: bands at 68 k-points) on 16 vCPUs (AMD EPYC), summing to 19 s.", "Together these used 36 vCPU-minutes."]}}